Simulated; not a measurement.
{"formula": "GaAlSb2", "space_group": "I-42d", "property": "point defect", "of": {"defect": "Sb on Al's site"}, "method": {"name": "HSE06 supercell at one k-point, with the atoms held where r²SCAN+rVV10 left them after a search in PBEsol, and corrected for its size", "program": "VASP 6.6.1, with our DFT code for the band gap and the permittivities, and pydefect 0.10.1 for the correction", "known_error": "This sort of defect wasn't checked systematically, but donors' levels deeper than 0.1 eV were 0.3 eV from measured ones on average, and anion vacancies' 0.5 eV."}, "notes": ["Charges from +2 to −4 were calculated, in a supercell of 48 atoms whose images lie 11.5 Å apart. There, at one mean-value k-point, away from Γ, VASP relaxed 26 defect structures with PBEsol, and then, with r²SCAN+rVV10, the best at each charge that the defect held. A relaxation stops, often at its first step in the second functional, once it is predicted to gain under 4 meV more in the first or 8 meV in the second, and that gain is counted. One that runs out of steps may have up to 50 meV left. The size correction (after Kumagai and Oba) uses a static permittivity of 13.4 to 13.5 by axis.", "Only the nearest neighbours are listed, so longer bonds may be left out.", "The remaining notes are on the crystal's structure and ground state.", "Without spin–orbit coupling, a narrow gap in r²SCAN+rVV10 of a compound of Sb, Te, Hg or Tl can be too wide as well as too narrow.", "With spin–orbit coupling a gap in r²SCAN+rVV10 is usually too narrow, so it needn't be nearer the real one than the gap without."], "values": {"host_band_gap_eV": 1.42, "stable_charges": [2, 1, 0], "transition_levels": [{"charges": "+2/+1", "above_valence_band_eV": 0.5, "below_conduction_band_eV": 0.92}, {"charges": "+1/0", "above_valence_band_eV": 0.94, "below_conduction_band_eV": 0.48}]}, "structure": {"cell": {"a": 6.141, "c": 12.228}, "sites": [["Ga", "4a", 0, 0, 0], ["Al", "4b", 0, 0, 0.5], ["Sb", "8d", 0.2476, 0.25, 0.125]], "relaxed_in": "r²SCAN+rVV10", "starting_structure": "a calculated one from the Alexandria database"}, "ground_state": {"method": "r²SCAN+rVV10", "program": "our DFT code", "energy_above_hull_meV_per_atom": 3, "magnetic_order": "none"}, "notes_on_the_results": {"notes": ["VASP then ran HSE06 on six of the defect's structures and on the perfect cell, with the atoms held. Those are the states that were stable in r²SCAN or might become so, and the hybrid hasn't tested any other charge. The valence-band top is the perfect cell's highest level, moved by r²SCAN's step from its k-point to the true top, and the gap of 1.4 eV is HSE06's by our DFT code. These values leave out spin–orbit coupling, which narrows the ground state's gap by 0.21 eV.", "As the Fermi level rises through the gap, the defect's charge goes from +2 to +1, then 0. (+2/+1) lies 0.50 eV above the valence-band top and 0.92 eV below the conduction-band bottom. (+1/0) lies 0.94 eV above the valence-band top and 0.48 eV below the conduction-band bottom. No negative state was found to be stable in the gap (though −2 misses by only 0.01 eV).", "Counting from the valence-band top, the study from r²SCAN+rVV10's energies, in the same gap, has (+2/+1) at 0.36 eV; (+1/0) at 0.84 eV; (0/−2) at 1.26 eV.", "At a charge of +2, it has 4 Sb at 2.84 Å, where Al had 4 Sb at 2.66 Å. At a charge of +1, with one unpaired electron and 80% of the atoms' spin on five Sb, it has 4 Sb at 2.89 Å, where Al had 4 Sb at 2.66 Å. At a charge of 0, it has 3 Sb at 2.81 Å, 1 Al at 3.22 Å and 2 Ga at 3.34 Å, where Al had 4 Sb at 2.66 Å (of which 1 Sb is now 3.89 Å away), and lies 1.6 Å off the site."]}, "run_times": {"this_property": ["Our DFT code, r²SCAN single point, 2 runs (8 atoms): 7 s (36 k-points) and 7 s (200 k-points) on 4 vCPUs (AMD EPYC).", "Our DFT code, r²SCAN single point with band energies, 3 runs (8 atoms): from 7 s (75 k-points, bands at 4 k-points) to 10 s (36 k-points, bands at 49 k-points) on 4 vCPUs (AMD EPYC), summing to 25 s.", "Our DFT code, HSE06 single point with band energies (8 atoms, 75 k-points, bands at 5 k-points): 89 s on 16 vCPUs (AMD EPYC).", "Our DFT code, r²SCAN DFPT Γ-point phonons, permittivity and Born charges with their ground state (8 atoms, 5×5×5 k-mesh, 9×9×9 k-mesh for the density and further k-points of its own for the field's response): 80 s on 16 vCPUs (AMD EPYC).", "pydefect, finite-size charge corrections, 32 runs: 2 to 3 s each on 4 vCPUs, summing to 65 s.", "Its runs, timed or not, include those on the perfect crystal, and the semilocal search for the defect's structures."]}}